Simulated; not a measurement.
{"formula": "Na2Mo2O7", "space_group": "Cmce", "property": "lattice thermal conductivity", "of": {"temperature_K": 300}, "method": {"name": "the phonons' Boltzmann equation with three-phonon, four-phonon and isotope scattering, and wave-like tunnelling between branches, on forces from r²SCAN", "program": "The DFT code, phono3py 4.13 and FourPhonon 1.3, with our own scripts for the force constants", "known_error": "In our test of r²SCAN near 300 K on 7 crystals with such strongly damped phonons, it was typically a factor of 1.4 from the measured value, and mostly too low."}, "notes": ["The crystal is taken as perfectly ordered, and any mixing of its elements on one kind of site, as in a solid solution, would usually lower the conductivity, and greatly if their masses differ widely.", "The conductivity is a mean over directions, for the perfect lattice as it is at 0 K, whether or not that survives to this temperature.", "The force constants were fitted to the forces in 36 randomly displaced supercells, with Born charges found by perturbation theory with r²SCAN.", "The strongest bonds set the cubic forces' share, which says little of a loosely held atom.", "The carriers' medians are weighted by the heat that each mode carries, and that of the free path needn't be the product of the other two. These medians follow whichever modes still carry the heat, so more scattering can raise them.", "The carriers' speed along a direction is only its part that way, and the figures that name no direction are of the mean.", "Branches are counted from the lowest at each wavevector.", "The phonons' mesh has 90 wavevectors, and a listed mode's share of the heat is that of all its equivalent wavevectors together. The modes nearest Γ also stand for the longer waves that the mesh misses, so their shares, and those of the lowest frequencies, depend on the mesh.", "Tunnelling between branches is in the conductivity, and is left out of the shares of the heat and of the medians.", "An element's sites are numbered in the order in which the structure lists them.", "Wavevectors q are in the reciprocal axes of the conventional cell.", "The remaining notes are on the crystal's structure and ground state.", "In a wide-gap oxide of Ti, V, Nb, Ta, Mo or W, the gap in r²SCAN is typically 0 to 15% below the measured edge of absorption, by our tests."], "caution": "Some of these results are doubtful; see the notes after them.", "values": {"conductivity_W_per_m_K": 1.6, "conductivity_by_axis_W_per_m_K": {"a": 2.5, "b": 1.2, "c": 1.2}, "isotopically_pure_conductivity_W_per_m_K": 1.7, "conductivity_in_100_nm_grains_W_per_m_K": 1.5, "conductivity_by_axis_within_one_100_nm_grain_W_per_m_K": {"a": 2.3, "b": 1.1, "c": 1.0}, "frequency_below_which_heat_is_carried_in_100_nm_grains_cm-1": {"50%": 67, "90%": 610}, "percent_of_heat_by_the_lowest_three_branches_in_100_nm_grains": 37, "lattice_thermal_diffusivity_mm2_per_s": 0.74, "isochoric_heat_capacity_MJ_per_m3_K": 2.22, "heat_carriers": {"median_free_path_nm": 7.6, "median_speed_km_per_s": 2.3, "median_lifetime_ps": 3.7, "percent_of_heat_capacity_that_carries_half_the_heat": 1.6}, "heat_carriers_along_the_best_direction": {"median_speed_km_per_s": 2.5, "median_lifetime_ps": 2.3, "percent_of_heat_capacity_that_carries_half_the_heat": 1.3}, "heat_carriers_along_the_worst_direction": {"median_speed_km_per_s": 1.6, "median_lifetime_ps": 4.8, "percent_of_heat_capacity_that_carries_half_the_heat": 0.46}, "frequency_below_which_heat_is_carried_cm-1": {"50%": 61, "90%": 603}, "percent_of_heat_by_frequency_cm-1": {"0 to 100": 72, "100 to 200": 10, "200 to 300": 3, "300 to 400": 3, "400 to 500": 2, "500 to 600": 0, "600 to 700": 7, "over 700": 4}, "percent_of_heat_by_branch": {"1": 20, "2": 16, "3": 7, "4": 5, "5": 9, "6": 5, "7 to 132": 39}, "modes_that_carry_the_most_heat": [{"branch": 2, "at": "q = (0, 0, 1/3)", "equivalent_wavevectors": 2, "frequency_cm-1": 18, "speed_km_per_s": 2.3, "lifetime_ps": 45, "percent_of_heat": 4.6}, {"branch": 1, "at": "q = (1/5, 0, 0)", "equivalent_wavevectors": 2, "frequency_cm-1": 23, "speed_km_per_s": 2.5, "lifetime_ps": 29, "percent_of_heat": 4.4}, {"branch": 5, "at": "q = (1/5, 0, 1/3)", "equivalent_wavevectors": 4, "frequency_cm-1": 62, "speed_km_per_s": 3.9, "lifetime_ps": 4.6, "percent_of_heat": 2.7}, {"branch": 5, "at": "q = (1/5, 0, 0)", "equivalent_wavevectors": 2, "frequency_cm-1": 57, "speed_km_per_s": 4.5, "lifetime_ps": 5.3, "percent_of_heat": 2.6}, {"branch": 3, "at": "q = (0, 1/3, 0)", "equivalent_wavevectors": 2, "frequency_cm-1": 41, "speed_km_per_s": 4.0, "lifetime_ps": 6.5, "percent_of_heat": 2.6}, {"branch": 2, "at": "q = (1/5, 1/3, 1/3)", "equivalent_wavevectors": 8, "frequency_cm-1": 41, "speed_km_per_s": 2.3, "lifetime_ps": 7.2, "percent_of_heat": 2.6}, {"branch": 2, "at": "q = (1/5, 1/3, 0)", "equivalent_wavevectors": 4, "frequency_cm-1": 37, "speed_km_per_s": 2.3, "lifetime_ps": 10.0, "percent_of_heat": 2.2}, {"branch": 1, "at": "q = (0, 1/3, 0)", "equivalent_wavevectors": 2, "frequency_cm-1": 18, "speed_km_per_s": 1.8, "lifetime_ps": 26, "percent_of_heat": 2.1}], "heat_capacity_weighted_anharmonic_linewidth_percent_of_frequency": 4.1, "cubic_forces_at_classical_thermal_displacements_percent_of_harmonic": 15, "four_phonon_percent_of_heat_carrying_phonons_scattering": 14, "tunnelling_percent_of_conductivity": 26}, "structure": {"cell": {"a": 7.178, "b": 11.849, "c": 14.745}, "sites": [["Na", "8d", 0.2475, 0, 0], ["Na", "8f", 0, 0.1775, 0.1552], ["Mo", "8e", 0.25, 0.416, 0.25], ["Mo", "8f", 0, 0.2473, 0.9159], ["O", "8f", 0, 0.1243, 0.7184], ["O", "8f", 0, 0.1233, 0.4714], ["O", "8f", 0, 0.1394, 0.9981], ["O", "16g", 0.2001, 0.0063, 0.1619], ["O", "16g", 0.2015, 0.2334, 0.8455]], "relaxed_in": "r²SCAN", "starting_structure": "a calculated one from the Materials Project"}, "ground_state": {"method": "r²SCAN", "program": "dft", "energy_above_hull_meV_per_atom": 0, "magnetic_order": "none"}, "notes_on_the_results": {"notes": ["The conductivity would be 14% higher without four-phonon scattering, and unchanged in the relaxation-time approximation.", "Our own correction for the longest sound waves, which phono3py's mesh samples poorly, gives 11% of the conductivity.", "The grains' walls are taken to scatter every phonon. The conductivity in grains includes 0.43 W/(m K) of tunnelling, which was calculated again with the walls' scattering added to the modes' widths. The values by axis within one grain include tunnelling.", "Tunnelling isn't calculated again for the mean values without four-phonon scattering and with one isotope of each element, but is held at 0.43 W/(m K).", "By the fitted force constants, the lowest optical mode at Γ is 40 cm⁻¹, moving the atoms mostly along a, with 61% of its kinetic energy on Mo (45% on Mo1 and 16% on Mo2) and 31% on O (12% on O4 and 11% on O5); and the lowest mode of the waves that double the cell, at q = (0, 0, 1/2), is 22 cm⁻¹, moving the atoms mostly along b, with 54% of its kinetic energy on Mo (29% on Mo2 and 25% on Mo1), 34% on O and 13% on Na. Under 40 cm⁻¹ the fit can be off by tens of cm⁻¹, and can hide a weak instability. A mode can be low because its atoms are heavy, so these shares needn't show which atom is held most loosely.", "At 300 K its phonons are strongly damped. Heat then also shifts their frequencies, which is left out, and can change the value by a third or more.", "A separate calculation of its harmonic spectrum, by frozen waves, found no imaginary mode at its own wavevectors.", "The remaining notes are on the crystal's structure and ground state.", "Learned potentials relaxed some other structures of this formula and put them higher, and DFT didn't calculate them, so one may still be lower."]}, "run_times": {"this_property": ["Drawing of randomly displaced supercells: 3 s on 4 vCPUs (Intel Xeon).", "r²SCAN single point, 40 runs: from 10 s (132 atoms, 1 k-point) to 1.9 min (220 atoms, 4 k-points) on 16 vCPUs, summing to 23 min.", "r²SCAN DFPT permittivity and Born charges with their ground state (44 atoms, 16 k-points, further k-points of its own for the field's response): 43 s on 16 vCPUs (Intel Xeon).", "phono3py and FourPhonon, phonon Boltzmann transport with three-phonon scattering and randomly sampled four-phonon processes, after a fit of force constants to given forces (44 atoms, 90 three-phonon q-points): 9.8 min on 16 vCPUs (Intel Xeon).", "Together these used 8.9 vCPU-hours."]}}